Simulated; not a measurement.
{"formula": "Ba2GeSe4", "space_group": "P2_1/m", "property": "infrared spectrum", "method": {"name": "r²SCAN+rVV10, from the harmonic vibrations at Γ and the Born charges, with the response to a field in r²SCAN", "program": "dft", "known_error": "In our tests of r²SCAN on 200 measured infrared and Raman lines of 41 crystals, half of the frequencies were within 1.6% and nine in ten within 7%, soft ones worst, but no intensity was compared with a measurement."}, "notes": ["By symmetry, the optical modes are 13Ag + 8Bg, seen in Raman spectra alone; and 7Au + 11Bu, seen in infrared spectra alone.", "The lines are at their harmonic, transverse frequencies. Stability away from Γ wasn't calculated. Intensities are areas, averaged over directions and for a mole of the formula as it's written. A relative one has the largest as 100, and is null where symmetry forbids the line. Brackets give the direction of the field that is absorbed. Only the main shares of the kinetic energy are given. A line with no motion named may still stretch bonds.", "The remaining notes are on the crystal's structure and ground state.", "The gap in r²SCAN+rVV10 is typically 20 to 30% too narrow, by our tests."], "values": {"infrared_active_lines": 18, "strongest_line_cm-1": 278, "its_intensity_km_per_mol": 244, "total_intensity_km_per_mol": 1153, "highest_polar_longitudinal_frequency_cm-1": 303, "lines": [{"frequency_cm-1": 34, "symmetry": "Au (∥ b)", "relative_intensity": 33, "raman_active": false, "kinetic_energy": "Se 66%, Ba 31%"}, {"frequency_cm-1": 44, "symmetry": "Ag", "relative_intensity": null, "raman_active": true, "kinetic_energy": "Ba 54%, Se 40%"}, {"frequency_cm-1": 46, "symmetry": "Bg", "relative_intensity": null, "raman_active": true, "kinetic_energy": "Ba 67%, Se 32%"}, {"frequency_cm-1": 55, "symmetry": "Bg", "relative_intensity": null, "raman_active": true, "kinetic_energy": "Se 83%, Ge 16%", "motion": "shifts GeSe₄ groups"}, {"frequency_cm-1": 56, "symmetry": "Au (∥ b)", "relative_intensity": 0, "raman_active": false, "kinetic_energy": "Ba 91%"}, {"frequency_cm-1": 59, "symmetry": "Au (∥ b)", "relative_intensity": 0, "raman_active": false, "kinetic_energy": "Se 91%", "motion": "turns GeSe₄ groups"}, {"frequency_cm-1": 63, "symmetry": "Ag", "relative_intensity": null, "raman_active": true, "kinetic_energy": "Se 46%, Ba 37%, Ge 17%", "motion": "shifts GeSe₄ groups"}, {"frequency_cm-1": 64, "symmetry": "Bu (⊥ b)", "relative_intensity": 9, "raman_active": false, "kinetic_energy": "Ba 85%"}, {"frequency_cm-1": 68, "symmetry": "Bg", "relative_intensity": null, "raman_active": true, "kinetic_energy": "Se 74%, Ba 18%"}, {"frequency_cm-1": 70, "symmetry": "Ag", "relative_intensity": null, "raman_active": true, "kinetic_energy": "Ba 66%, Se 32%"}, {"frequency_cm-1": 71, "symmetry": "Bg", "relative_intensity": null, "raman_active": true, "kinetic_energy": "Ba 86%"}, {"frequency_cm-1": 78, "symmetry": "Ag", "relative_intensity": null, "raman_active": true, "kinetic_energy": "Ba 82%, Se 17%"}, {"frequency_cm-1": 82, "symmetry": "Bu (⊥ b)", "relative_intensity": 6, "raman_active": false, "kinetic_energy": "Se 84%, Ba 16%", "motion": "turns GeSe₄ groups"}, {"frequency_cm-1": 90, "symmetry": "Ag", "relative_intensity": null, "raman_active": true, "kinetic_energy": "Se 52%, Ba 29%, Ge 19%", "motion": "shifts GeSe₄ groups"}, {"frequency_cm-1": 90, "symmetry": "Bg", "relative_intensity": null, "raman_active": true, "kinetic_energy": "Se 82%", "motion": "turns GeSe₄ groups"}, {"frequency_cm-1": 94, "symmetry": "Bu (⊥ b)", "relative_intensity": 57, "raman_active": false, "kinetic_energy": "Ba 66%, Se 27%"}, {"frequency_cm-1": 96, "symmetry": "Ag", "relative_intensity": null, "raman_active": true, "kinetic_energy": "Se 66%, Ba 31%"}, {"frequency_cm-1": 97, "symmetry": "Au (∥ b)", "relative_intensity": 10, "raman_active": false, "kinetic_energy": "Se 64%, Ba 20%, Ge 17%"}, {"frequency_cm-1": 99, "symmetry": "Ag", "relative_intensity": null, "raman_active": true, "kinetic_energy": "Ba 49%, Se 41%"}, {"frequency_cm-1": 102, "symmetry": "Bu (⊥ b)", "relative_intensity": 44, "raman_active": false, "kinetic_energy": "Ba 48%, Se 33%, Ge 19%"}, {"frequency_cm-1": 106, "symmetry": "Au (∥ b)", "relative_intensity": 1, "raman_active": false, "kinetic_energy": "Se 97%", "motion": "bends GeSe₄ groups"}, {"frequency_cm-1": 109, "symmetry": "Bu (⊥ b)", "relative_intensity": 22, "raman_active": false, "kinetic_energy": "Ba 65%, Se 27%"}, {"frequency_cm-1": 114, "symmetry": "Bg", "relative_intensity": null, "raman_active": true, "kinetic_energy": "Se 90%", "motion": "bends GeSe₄ groups"}, {"frequency_cm-1": 116, "symmetry": "Au (∥ b)", "relative_intensity": 30, "raman_active": false, "kinetic_energy": "Se 86%", "motion": "bends GeSe₄ groups"}, {"frequency_cm-1": 119, "symmetry": "Bu (⊥ b)", "relative_intensity": 3, "raman_active": false, "kinetic_energy": "Se 88%", "motion": "bends GeSe₄ groups"}, {"frequency_cm-1": 123, "symmetry": "Bg", "relative_intensity": null, "raman_active": true, "kinetic_energy": "Se 87%", "motion": "bends GeSe₄ groups"}, {"frequency_cm-1": 124, "symmetry": "Ag", "relative_intensity": null, "raman_active": true, "kinetic_energy": "Se 66%, Ba 32%"}, {"frequency_cm-1": 145, "symmetry": "Bu (⊥ b)", "relative_intensity": 14, "raman_active": false, "kinetic_energy": "Se 77%, Ba 17%", "motion": "bends GeSe₄ groups"}, {"frequency_cm-1": 148, "symmetry": "Ag", "relative_intensity": null, "raman_active": true, "kinetic_energy": "Se 89%", "motion": "bends GeSe₄ groups"}, {"frequency_cm-1": 156, "symmetry": "Ag", "relative_intensity": null, "raman_active": true, "kinetic_energy": "Se 78%", "motion": "bends GeSe₄ groups"}, {"frequency_cm-1": 159, "symmetry": "Bu (⊥ b)", "relative_intensity": 20, "raman_active": false, "kinetic_energy": "Se 82%", "motion": "bends GeSe₄ groups"}, {"frequency_cm-1": 215, "symmetry": "Ag", "relative_intensity": null, "raman_active": true, "kinetic_energy": "Se 98%", "motion": "stretches Ge–Se symmetrically"}, {"frequency_cm-1": 216, "symmetry": "Bu (⊥ b)", "relative_intensity": 11, "raman_active": false, "kinetic_energy": "Se 98%", "motion": "stretches Ge–Se symmetrically"}, {"frequency_cm-1": 275, "symmetry": "Ag", "relative_intensity": null, "raman_active": true, "kinetic_energy": "Ge 61%, Se 39%", "motion": "stretches Ge–Se antisymmetrically"}, {"frequency_cm-1": 278, "symmetry": "Bu (⊥ b)", "relative_intensity": 100, "raman_active": false, "kinetic_energy": "Ge 64%, Se 35%", "motion": "stretches Ge–Se antisymmetrically"}, {"frequency_cm-1": 286, "symmetry": "Au (∥ b)", "relative_intensity": 62, "raman_active": false, "kinetic_energy": "Ge 61%, Se 39%", "motion": "stretches Ge–Se antisymmetrically"}, {"frequency_cm-1": 286, "symmetry": "Bg", "relative_intensity": null, "raman_active": true, "kinetic_energy": "Ge 60%, Se 40%", "motion": "stretches Ge–Se antisymmetrically"}, {"frequency_cm-1": 288, "symmetry": "Ag", "relative_intensity": null, "raman_active": true, "kinetic_energy": "Ge 62%, Se 37%", "motion": "stretches Ge–Se antisymmetrically"}, {"frequency_cm-1": 291, "symmetry": "Bu (⊥ b)", "relative_intensity": 52, "raman_active": false, "kinetic_energy": "Ge 60%, Se 39%", "motion": "stretches Ge–Se antisymmetrically"}]}, "structure": {"cell": {"a": 7.001, "b": 7.081, "c": 9.173, "beta": 109.15}, "sites": [["Ba", "2e", 0.2135, 0.25, 0.0463], ["Ba", "2e", 0.2852, 0.25, 0.577], ["Ge", "2e", 0.7934, 0.25, 0.2111], ["Se", "2e", 0.5866, 0.25, 0.3681], ["Se", "2e", 0.6311, 0.25, 0.9409], ["Se", "4f", 0.0114, 0.5097, 0.2735]], "relaxed_in": "r²SCAN+rVV10", "starting_structure": "a measured one from the Crystallography Open Database"}, "ground_state": {"method": "r²SCAN+rVV10", "program": "dft", "energy_above_hull_meV_per_atom": 0, "magnetic_order": "none"}, "notes_on_the_results": {"notes": ["The Born charges, as means over directions and each element's atoms, are 2.71 for Ba, 2.38 for Ge and −1.95 for Se."]}, "run_times": {"this_property": ["r²SCAN+rVV10 finite-difference Γ-point phonons with their ground state (14 atoms, 36 k-points): 2.3 min on 16 vCPUs (AMD EPYC).", "r²SCAN DFPT permittivity and Born charges with their ground state (14 atoms, 36 k-points, 36-point k-mesh for the density and further k-points of its own for the field's response): 73 s on 16 vCPUs (AMD EPYC).", "Together these used 56 vCPU-minutes."]}}